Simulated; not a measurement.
{"formula": "ZnTe", "space_group": "F-43m", "property": "the optical frequencies, with the atoms that move in each", "method": {"name": "lattice dynamics at Γ, starting from the crystal as relaxed in PBE0", "program": "our DFT code", "run_in": "PBE0", "as_run": ["Our DFT code calculated the vibrations at Γ by perturbation theory in PBE0, for the relaxed crystal."], "in_general": "The harmonic frequencies at the zone centre of the primitive cell are calculated in the ground state's own method and magnetic order, for a metal or an insulator. They leave out the longitudinal shift, anharmonicity and the rest of the zone, so they can't show that a crystal is stable. Against 15 or more crystals' measurements, r²SCAN's and HSE06's highest frequency was typically 2 or 3% off, more if soft. Our DFT code gives the force constants, or VASP the forces on displaced atoms, from which our own scripts take them. The scripts impose the crystal's symmetry and the acoustic sum rule, and find the modes."}, "notes": ["Our DFT code calculated the vibrations at Γ by perturbation theory in PBE0, for the relaxed crystal."], "structure": {"cell": {"a": 6.143}, "sites": [["Zn", "4a", 0, 0, 0], ["Te", "4c", 0.25, 0.25, 0.25]], "relaxed_in": "PBE0", "starting_structure": "a measured one from the Crystallography Open Database"}, "values": {"lowest_optical_vibration_at_Γ_in_cm⁻¹": 175, "highest_vibration_at_Γ_without_the_longitudinal_shift_in_cm⁻¹": 175}, "notes_on_the_results": {"notes": ["Optical vibrations at Γ in cm⁻¹: 175 (×3). Its kinetic energy is 66% Zn and 34% Te. In a polar crystal these are the transverse frequencies.", "Each element's frequency in cm⁻¹, if one of its atoms moved in every primitive cell, all in step, with the other atoms held, as a root mean square over sites and directions: Zn 142 and Te 102. The root mean square of all the frequencies at Γ, with the three acoustic ones as zero, is 124 cm⁻¹."]}, "run_times": {"this_calculation": ["Our DFT code, PBE0 DFPT Γ-point phonons with their ground state (2 atoms, 6×6×6 k-mesh): 28 s on 16 vCPUs (Intel Xeon)."]}}